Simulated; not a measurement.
{"formula": "Mo2AlC", "space_group": "R3m", "property": "surface energy and work function", "of": {"face": "(0 1 -1 2)", "terminations": ["Al, with Mo at 0.30 Å beneath it as cut", "Mo, with C at 0.54 Å, Mo at 1.08 Å and Al at 1.39 Å beneath it as cut"]}, "method": {"name": "r²SCAN on a slab", "program": "dft", "known_error": "In our r²SCAN tests, work functions were 0.2 eV too low on average and up to 0.7 (37 faces of 16 crystals), and five elements' mean surface energies within 21% of measurement; compounds' are untested."}, "notes": ["The surface stress is rough: in our test on one face of a metal, it went from 0.8 to 1.9 N/m with the mesh and the thickness.", "The cut breaks 28.6 Mo–Mo (2.97 to 3.00 Å), 9.5 Al–Al (3.00 Å), 9.5 Mo–Al (2.76 to 2.80 Å) and 9.5 Mo–C (2.11 Å) bonds per nm², for the two new faces together.", "The slab's two sides differ, so its energy and stress are their means, and any pair of numbers is in the order of the terminations.", "The slab is bare and stoichiometric. A learned potential (PET-OMat) chose its cut and starting positions, from which r²SCAN relaxed it, with its middle held. A reconstruction may have been missed, and no other thickness was tried."], "caution": "The crystal's structure or ground state is in some doubt; see the notes after the results.", "values": {"mean_surface_energy_J_per_m2": 1.97, "work_function_eV": [4.17, 4.02], "mean_tensile_surface_stress_averaged_over_directions_N_per_m": 1.8, "outer_atoms_move_out_from_slab_middle_A": [{"Al": -0.21}, {"Mo": -0.26}]}, "structure": {"cell": {"a": 3.004, "c": 20.296}, "sites": [["Mo", "3a", 0, 0, 0], ["Mo", "3a", 0, 0, 0.2145], ["Al", "3a", 0, 0, 0.4394], ["C", "3a", 0, 0, 0.6071]], "relaxed_in": "r²SCAN", "starting_structure": "a calculated one from the Alexandria database", "slab": {"atoms": 24, "thickness_A": 15.1, "surface_cell": {"a": 3.0, "b": 6.98, "gamma": 90.0}}}, "ground_state": {"method": "r²SCAN", "program": "dft", "energy_above_hull_meV_per_atom": 77, "magnetic_order": "none"}, "notes_on_the_results": {"notes": ["The remaining notes are on the crystal's structure and ground state.", "Another structure of this formula, one built by analogy with a form of Mo₂GaC, in space group P6_3/mmc, lies 12 meV per atom below the crystal."]}, "run_times": {"this_property": ["The learned potential PET-OMat, first guess at the structure, which DFT may not use (4 atoms): 9 s on 4 vCPUs (AMD EPYC).", "The learned potential PET-OMat, screening and relaxations of candidate slabs, 3 runs (at most 112 atoms): from 31 s (1 face) to 2.0 min (13 faces) on 16 vCPUs (AMD EPYC), summing to 3.2 min.", "r²SCAN relaxation in a fixed cell, 2 runs (24 atoms, 72 k-points, cell with vacuum): 37 s (5 steps) and 49 s (6 steps) on 16 vCPUs (AMD EPYC).", "r²SCAN relaxation in a fixed cell (8 atoms, 144 k-points, cell with vacuum, 5 steps): 21 s on 4 vCPUs (AMD EPYC).", "r²SCAN single point, 2 runs (24 atoms, 144 k-points, cell with vacuum): 37 to 54 s each on 16 vCPUs (AMD EPYC).", "r²SCAN single point, 4 runs: from 15 s (8 atoms, 324 k-points, cell with vacuum) to 63 s (4 atoms, 3,744 k-points) on 4 vCPUs (AMD EPYC), summing to 2.8 min.", "Together these used 1.9 vCPU-hours.", "These runs were for 3 cuts of its faces together."]}}